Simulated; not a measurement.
{"formula": "MgCd3Se4", "space_group": "P-43m", "property": "point defect", "of": {"defect": "interstitial Cd"}, "method": {"name": "r²SCAN+rVV10 supercell at one k-point, searched from several starting structures in PBEsol, corrected for its size, and set against HSE06's band edges", "program": "VASP 6.6.1, with our DFT code for the band edges and the permittivity, and pydefect 0.10.1 for the correction", "known_error": "This sort of defect wasn't checked systematically, but donors' levels deeper than 0.1 eV were 0.4 eV from measured ones on average, and anion vacancies' 0.6 eV; formation energies were 0.5 eV off for Schottky and Frenkel pairs, nearly all in halides, and a like calculation of neutral oxygen vacancies was 0.8 eV off."}, "notes": ["Charges from +2 to 0 were calculated, in a supercell of 48 atoms whose images lie 10.5 Å apart. There, at one mean-value k-point, away from Γ, VASP relaxed 16 defect structures with PBEsol, and then, with r²SCAN+rVV10, the best at each charge that the defect held. A relaxation stops, often at its first step in the second functional, once it is predicted to gain under 4 meV more in the first or 8 meV in the second, and that gain is counted. One that runs out of steps may have up to 50 meV left. The size correction (after Kumagai and Oba) uses a static permittivity of 8.8.", "Only its likeliest places were calculated, so a lower one may have been missed. Only the nearest neighbours are listed, so longer bonds may be left out.", "The remaining notes are on the crystal's structure and ground state.", "The gap in r²SCAN+rVV10 is typically 20 to 30% too narrow, by our tests."], "structure": {"cell": {"a": 6.057}, "sites": [["Mg", "1a", 0, 0, 0], ["Cd", "3c", 0, 0.5, 0.5], ["Se", "4e", 0.2446, 0.2446, 0.2446]], "relaxed_in": "r²SCAN+rVV10", "starting_structure": "a calculated one from the Open Quantum Materials Database"}, "values": {"host_band_gap_eV": 2.04, "stable_charges": [2, 1, 0], "further_charges_may_be_stable": true, "transition_levels": [{"charges": "+2/+1", "above_valence_band_eV": 1.94, "below_conduction_band_eV": 0.1, "kind": "shallow donor"}, {"charges": "+1/0", "above_valence_band_eV": 2.01, "below_conduction_band_eV": 0.02, "kind": "shallow donor"}], "formation_energy_with_fermi_level_at_valence_band_top_eV": {"+2": -1.6, "+1": 0.34, "0": 2.35}, "formation_energy_with_fermi_level_in_mid_gap_eV": 0.44, "growth_for_these_energies": {"favours_the_defect": "most", "chemical_potentials_from_elements_at_0_K_eV": {"Cd": 0.0}, "in_equilibrium_with": ["the phases into which the crystal would decompose, in its place", "elemental Cd"]}, "opposite_growth": {"chemical_potentials_from_elements_at_0_K_eV": {"Cd": -1.39}, "in_equilibrium_with": ["the phases into which the crystal would decompose, in its place", "solid CdSe from the Materials Project", "solid MgSe₂ from the Materials Project"], "adds_to_formation_energy_eV": 1.39}}, "ground_state": {"method": "r²SCAN+rVV10", "program": "our DFT code", "energy_above_hull_meV_per_atom": 8, "magnetic_order": "none"}, "notes_on_the_results": {"notes": ["Aligned by the mean electrostatic potential, HSE06's valence-band top lies 0.28 eV below r²SCAN+rVV10's, and its conduction-band bottom 0.21 eV above r²SCAN+rVV10's, whose gap is 1.54 eV with the supercell's settings. Unless it is said below, a deep level stays put while those edges move, so its depth changes by that edge's shift.", "The level (+2/+1) is shallow: no deeper state of its electron was found by a search that began in PBEsol, and a hydrogen-like model with a calculated band mass of 0.15 free-electron masses binds it by roughly 0.1 eV. The level (+1/0) is shallow: no deeper state of its electron was found by a search that began in PBEsol, and a hydrogen-like model with a calculated band mass of 0.15 free-electron masses binds it by roughly 0.025 eV.", "At a charge of +2, it has 4 Se at 2.59 to 2.76 Å, and one Mg atom has moved 3.0 Å away from it.", "At a charge of 0 it or the atoms near it can rearrange, but the best such structure that was found misses being stable by 0.40 eV where it comes nearest: it has 1 Mg at 2.78 Å, 3 Cd at 2.79 Å and 6 Se at 3.08 to 3.17 Å.", "These energies put the crystal 8 meV per atom above its competing phases of other formulas, which is within the functional's error, so it is taken as level with them, which narrows the chemical potentials' range or fixes them.", "No run was made at a negative charge, since the search stops where PBEsol shows no level of the defect's own for more electrons, so such a state isn't ruled out. At charges of +2 and 0, six of the structures began with this Cd exchanged with a nearby Mg, or in a further void, between cations. Low-lying results were relaxed at neighbouring charges too. The promising ones were relaxed with r²SCAN+rVV10 too, and were to count only where they lay over 0.05 eV below the best other structure. In VASP's runs with r²SCAN+rVV10, those led to a lower structure than the rest of the search did, by 0.32 eV at +2. At +2 this Cd has taken the place of one Mg, and lies 0.24 Å from that site. So the defect is there really Cd on Mg's site, with an interstitial Mg 3.23 Å away. At +2 that Mg has 4 Se at 2.55 Å. No barrier between the forms was calculated, so a higher one may persist, with other levels. With a shallow or a trapped carrier, the defect keeps the form that it has at the charge which binds that carrier. The distortions that might trap a carrier at +2 were sought only on the Cd and the atoms nearest it, which needn't include the displaced Mg. Once this Cd has the site of one Mg, and that atom lies about 4.7 Å away or more, the two are taken as separate defects, and aren't counted here. Those may together cost less.", "Where this defect's charge is +2, an atom has left its site, or a carrier lies some way off, so the defect has no clear centre. The size correction's point charge is then put at whichever of several places, among the defect's parts, makes the correction largest. One point charge describes so extended a defect only roughly, so that energy and its levels are less sure.", "With the Fermi level less than 0.80 eV above the valence-band top its energy is below zero, so it would form until it had pushed the Fermi level back."]}, "run_times": {"this_property": ["Our DFT code, r²SCAN single point, 2 runs (8 atoms): 5 s (54 k-points) and 8 s (256 k-points) on 4 vCPUs.", "Our DFT code, r²SCAN single point with band energies, 3 runs (8 atoms): from 3 s (54 k-points, bands at 2 k-points) to 10 s (5×5×5 k-mesh, bands at 4 k-points) on 4 vCPUs, summing to 23 s.", "Our DFT code, HSE06 single point (8 atoms, 54 k-points): 14 s on 16 vCPUs (AMD EPYC).", "Our DFT code, r²SCAN DFPT Γ-point phonons, permittivity and Born charges with their ground state (8 atoms, 5×5×5 k-mesh, further k-points of its own for the field's response): 40 s on 16 vCPUs (AMD EPYC).", "pydefect, finite-size charge corrections, 14 runs: 2 to 3 s each on 4 vCPUs, summing to 39 s.", "Its runs, timed or not, include those on the perfect crystal, and any on an element, but not those behind its hull of competing phases."]}}